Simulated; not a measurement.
{"material": "amorphous Fe₆₁Ta₂₀Cr₁₉", "nominal_atomic_percent": {"Cr": 19.0, "Fe": 61.0, "Ta": 20.0}, "how_its_cells_were_made": "The learned potential PET-OMat-S 1.0 cooled 4 melts of about 100 atoms (starting temperature 1700 to 1800 K) at 13 to 14 K/ps, with its pressure corrected to DFT's, to 45% of their starting temperature, and then to 300 K in a few ps. VASP, in r²SCAN at one k-point, with collinear spin from a ferromagnetic start, then relaxed each glass's atoms and volume at 0 K. So fast a quench leaves more disorder than a real glass has, and the composition may really crystallise or unmix.", "cell": "Number 1 of 4. One cell's values scatter about the glass's.", "atoms_in_the_cell": {"Cr": 19, "Fe": 61, "Ta": 20}, "structure": {"method": "A learned potential's quench, relaxed in r²SCAN by VASP.", "cubic_cell_side_angstrom": 10.997, "positions_angstrom": {"Cr": [[3.67, 6.5, 0.81], [1.46, 6.11, 2.27], [3.35, 7.14, 3.41], [3.56, 6.75, 6.7], [9.85, 2.67, 4.11], [3.66, 0.55, 5.72], [9.01, 3.21, 1.41], [5.71, 10.68, 5.09], [1.85, 1.68, 6.78], [7.0, 5.63, 5.14], [8.61, 7.88, 8.02], [8.62, 10.21, 1.72], [7.97, 4.21, 3.33], [6.32, 3.51, 1.95], [9.83, 0.32, 4.08], [4.84, 9.03, 7.47], [1.2, 10.4, 4.98], [4.86, 6.62, 8.88], [7.09, 5.62, 9.29]], "Fe": [[7.89, 3.24, 5.84], [1.0, 3.13, 5.11], [4.82, 3.74, 9.34], [1.29, 6.17, 7.87], [7.05, 3.44, 10.65], [10.12, 7.15, 1.69], [3.45, 3.18, 5.14], [0.03, 8.34, 8.61], [2.63, 4.13, 7.29], [10.57, 1.09, 6.23], [5.76, 2.0, 5.78], [0.26, 1.35, 8.84], [10.05, 6.09, 9.26], [9.5, 5.05, 5.17], [9.33, 3.87, 9.65], [9.93, 9.39, 6.03], [7.42, 8.2, 2.11], [8.06, 0.61, 6.24], [0.17, 8.94, 0.71], [8.39, 6.62, 3.42], [1.33, 8.43, 3.57], [0.36, 2.22, 0.11], [3.27, 8.98, 5.78], [4.49, 2.76, 0.59], [10.12, 10.83, 10.69], [7.22, 9.41, 6.72], [5.34, 4.98, 0.23], [7.88, 9.77, 4.3], [6.45, 7.01, 6.98], [10.79, 4.9, 0.59], [6.15, 7.26, 0.18], [2.42, 8.67, 1.41], [4.29, 5.53, 4.89], [2.04, 1.39, 3.94], [10.63, 7.03, 4.35], [6.1, 10.34, 2.72], [10.25, 4.98, 2.93], [9.98, 8.99, 3.38], [4.18, 2.18, 7.57], [9.19, 2.06, 7.83], [5.69, 0.27, 7.43], [2.34, 4.26, 0.5], [9.7, 1.21, 1.72], [2.45, 8.4, 8.27], [2.97, 5.3, 9.36], [8.31, 5.21, 7.32], [3.14, 10.84, 8.15], [3.61, 4.36, 2.63], [4.15, 10.79, 1.12], [9.81, 10.47, 8.26], [8.41, 7.58, 5.55], [10.32, 6.67, 6.77], [4.89, 8.44, 1.93], [2.57, 1.58, 1.22], [0.78, 4.3, 9.47], [5.74, 3.75, 4.27], [1.18, 8.0, 6.14], [1.02, 10.23, 7.37], [6.52, 8.5, 9.13], [6.38, 9.66, 0.35], [8.89, 1.7, 10.24]], "Ta": [[1.55, 5.46, 4.96], [4.05, 8.74, 10.35], [10.75, 3.97, 7.15], [0.85, 10.92, 2.12], [8.76, 8.34, 10.64], [6.84, 2.5, 8.31], [1.73, 10.46, 10.24], [5.36, 4.49, 6.95], [0.98, 3.23, 2.45], [6.75, 1.18, 0.89], [4.81, 0.65, 9.84], [7.42, 1.56, 3.63], [1.36, 7.01, 10.56], [4.56, 1.67, 3.16], [5.73, 8.1, 4.59], [5.8, 6.02, 2.61], [7.57, 10.79, 9.25], [8.19, 5.65, 0.89], [3.48, 10.03, 3.43], [2.53, 2.41, 9.55]]}}, "density": {"method": "The volume that VASP's r²SCAN gave after the learned potential's quench.", "known_error": "Against 31 measured amorphous metals it was 3% high on average, and its root-mean-square error in a change was 9%.", "g_per_cm3": 10.0}}